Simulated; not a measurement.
{"formula": "CeO2", "space_group": "Fm-3m", "property": "the electronic and static permittivities, Born charges and optical vibrations at Γ", "method": {"name": "the dielectric response, starting from the crystal as relaxed in revPBE+D3", "program": "our DFT code", "run_in": "revPBE+D3", "as_run": ["Our DFT code calculated the response to a field and the vibrations at Γ by perturbation theory in revPBE+D3, for the relaxed crystal."], "by_quantity": ["birefringence: revPBE+D3, of the electrons alone, at long wavelengths; in size", "refractive index: revPBE+D3, of the electrons alone, at long wavelengths"], "in_general": "Perturbation theory gives the electronic permittivity and, except in most magnets, the Born charges. Where it can't take the ground state's functional, another stands in. Harmonic vibrations give the ions' part. Against measurements, r²SCAN's electronic permittivity was typically 5% off (HSE06's 2%), at worst 31% high or 66% low, and the top frequency 3%. Across 120 crystals, r²SCAN's static permittivity was typically 4% off below 20, and 21% above. Our DFT code gives the electrons' response and force constants. A repeat uses VASP. Our own scripts take slopes where runs give only forces or Berry phases, impose symmetry and sum rules, find the modes, and apply Gonze and Lee's formulas."}, "notes": ["Our DFT code calculated the response to a field and the vibrations at Γ by perturbation theory in revPBE+D3, for the relaxed crystal."], "structure": {"cell": {"a": 5.434}, "sites": [["Ce", "4a", 0, 0, 0], ["O", "8c", 0.25, 0.25, 0.25]], "relaxed_in": "revPBE+D3", "starting_structure": "a measured one from the Crystallography Open Database"}, "values": {"electronic_permittivity": 7.77, "static_permittivity": 30.0, "refractive_index": 2.788, "birefringence": 0, "lowest_optical_vibration_at_Γ_in_cm⁻¹": 266, "highest_vibration_at_Γ_without_the_longitudinal_shift_in_cm⁻¹": 430, "highest_vibration_at_Γ_with_the_longitudinal_shift_in_cm⁻¹": 522}, "notes_on_the_results": {"notes": ["Electronic permittivity ε∞, with the ions held: 7.77. Well below the gap and above the vibrations, the mean gives a refractive index of 2.788.", "Born charges in e, as means over directions: Ce +5.78, O −2.89.", "Static permittivity, with the ions free and the cell held: 30.0. The ions' part comes from the vibration at 266 cm⁻¹, whose kinetic energy is 81% O and 19% Ce.", "Optical vibrations at Γ, without the longitudinal shift, in cm⁻¹: 266* (×3), 430 (×3). Those marked * are infrared-active. The lowest one's kinetic energy is 81% O and 19% Ce, and the highest one's 100% O. With the field that a long polar wave brings, the highest frequency in any direction is 522 cm⁻¹, and that vibration's kinetic energy is 81% O and 19% Ce."]}, "run_times": {"this_calculation": ["Our DFT code, revPBE+D3 DFPT Γ-point phonons, permittivity and Born charges with their ground state (3 atoms, 7×7×7 k-mesh, 8×8×8 k-mesh for the field's response in a reduced basis): 30 s on 4 vCPUs (Intel Xeon)."]}}